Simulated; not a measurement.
{"formula": "ScNi2Sn", "space_group": "Fm-3m", "property": "optical response and colour of a metal", "method": {"name": "r²SCAN", "program": "dft", "known_error": "In our tests on 21 metals, its reflectance near 633 nm missed the measured one by 4 percentage points in the median, but by 19 to 28 in copper, TiN and AuAl₂, and in an earlier test by 38 in VN."}, "notes": ["The spectrum is that of independent particles, without local fields or spin–orbit coupling. The free electrons' damping isn't calculated, but taken as 0.1 eV. The transitions between bands are smeared by 0.1 eV, and their lifetimes, which would smooth peaks and dips, are left out.", "A reflectance is a flat surface's at normal incidence, and the colour is that of its mirror reflection in daylight. They and ε are means over polarisations. The film is free-standing and has that mean ε, and the sunlight is AM1.5G. The sphere is far smaller than the wavelength, and a value for a range is a mean over photon energy. The dip is the lowest clear local minimum from 390 to 750 nm, and its place is only rough.", "The lowest plasmon is taken as the first energy at which ε₁ rises through zero with an ε₂ under 2, or under 5 if that zero is sharp. The strongest peak of energy loss can lie far higher. Over 8 eV ε₁ often grazes zero, so the plasmon can be many eV wide, and another zero could have counted. Its energy hasn't been tested against measurement."], "values": {"unscreened_plasma_energy_of_free_electrons_eV": 4.01, "lowest_plasmon_eV": 14.53, "interband_onset_eV": null, "reflectance_percent": {"450 nm": 39, "550 nm": 40, "633 nm": 57, "650 nm": 56}, "permittivity_at_633_nm": {"ε1": -4.1, "ε2": 19}, "dip_in_reflectance": {"wavelength_nm": 500, "reflectance_percent": 35}, "interband_ε2": {"0.5 eV": 41, "0.75 eV": 27, "1 eV": 20, "1.25 eV": 22, "1.5 eV": 20, "2 eV": 16, "3 eV": 12, "5 eV": 12}, "plasmonic_quality_−ε1/ε2_at_633_nm": 0.22, "colour_CIELAB": {"L*": 72, "a*": 13, "b*": 7, "C*": 15}, "sunlight_absorbed_by_an_opaque_piece_percent": 48, "daylight_through_a_10_nm_film_percent": 38, "absorption_of_a_small_sphere_in_water_um2_per_um3": {"400 to 700 nm": 16, "700 to 1350 nm": 6.3}, "mean_interband_ε2_from_800_to_2500_nm": 25}, "structure": {"cell": {"a": 6.21}, "sites": [["Sc", "4a", 0, 0, 0], ["Ni", "8c", 0.25, 0.25, 0.25], ["Sn", "4b", 0.5, 0.5, 0.5]], "relaxed_in": "r²SCAN", "starting_structure": "a measured one from the Crystallography Open Database"}, "ground_state": {"method": "r²SCAN", "program": "dft", "energy_above_hull_meV_per_atom": 4, "magnetic_order": "none"}, "notes_on_the_results": {"notes": ["The mean ε₁ first rises through zero at 0.99 eV, but with an ε₂ of 21 that is too damped to count as a plasmon. The lowest zero that is sharp, or has little loss, is the plasmon at 14.53 eV.", "Up to 8 eV, the mean ε₂ of the transitions between bands has a local peak of 17 at 4.1 eV. It is already over 1 at 0.3 eV, the lowest energy that is looked at, so no onset is given. A clear window, in which it stays under 1 just above the plasmon, is looked for only where the plasmon lies under 5 eV.", "Between 0.5 and 5 eV, a small sphere of it in water absorbs with its most prominent peak at 4.52 eV, where its cross-section for each volume is 42 μm² per μm³ and ε is −0.77 + 11i. The sphere's plasmon needs ε₁ near −3.5 and a small ε₂."]}, "run_times": {"this_property": ["r²SCAN single point with independent-particle optics (4 atoms, 1,024 k-points, 34 empty bands): 33 s on 4 vCPUs (AMD EPYC)."]}}